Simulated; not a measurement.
{"property": "adsorption energy", "adsorbate": "Ru(C6H6)(chd)", "adsorbate_name": "(benzene)(1,3-cyclohexadiene)ruthenium", "adsorbate_formula": "C12H14Ru", "surface": "Ru(0001), with a quarter layer of O in hcp hollows (2×2)", "series": ["Adsorption of compounds of Ru on Ru(0001), with a quarter layer of O in hcp hollows (2×2), changing the ligands", "Adsorption of Ru(C6H6)(chd) on metals with adsorbed O, changing the metal, with its usual cover of O", "Adsorption of Ru(C6H6)(chd) on the metals, nitrides and oxides that meet in selective deposition, changing the surface", "Adsorption of Ru(C6H6)(chd) on Ru(0001), changing how the surface is ended"], "definition": "The energy of the slab with one adsorbate, less those of the relaxed clean slab and the free adsorbate, so that a negative one means binding. It has no zero-point, thermal or spin–orbit term.", "method": "Plane-wave PAW DFT, with a dipole correction and Gaussian smearing of 0.2 eV, extrapolated to none. r²SCAN+rVV10 relaxed the slabs at a cutoff of 570 eV with a shifted 2×2 mesh, and their energies are single points with a shifted 3×3 mesh. rev-vdW-DF2 and vdW-DF2 each relaxed the lowest structure and its references again, with no search of its own (so a looser form may be lower in it) and with the slab scaled to its own lattice, at 510 eV (570 for vdW-DF2). The free adsorbate is in a box, at Γ with 0.01 eV of smearing, relaxed from a conformer that the learned potential OrbMol chose. The DFT code's cutoffs are the middle of a smooth edge, and its single points have its search for lower electronic states. The slab's runs have no spin, and that with the adsorbate was tested for a magnetic state.", "slab": "The slab was cut from the bulk crystal, with 4 atomic layers. The lowest 2 are held at the bulk's places. Its cell has 64 Ru and 4 O, and one adsorbate on one side, which is 0.99 per nm².", "search": "The learned potential PET-MAD with D3 and another learned potential proposed poses from 240 starts and 48 further moves. DFT took a few steps in 14 trials, and went on to relax 5. The search was for the whole molecule, and didn't look for its reactions, whose products may lie much lower. A further search with PET-MAD, from 80 more starts, let the molecule's ligands slip on its metal, and DFT's trials include its best whole poses. Starts were put in contact, so a barrier may lie between the gas and a structure here.", "known_errors": "This sort of face wasn't checked against measurements. On others r²SCAN+rVV10 mostly bound small adsorbates too strongly, with mean errors of 23% for atoms, radicals and CO on bare metals, 31% for other molecules there and 41% on bare conducting compounds. Against the RPA on its own structures, on Cu, Ru, Mo and TiN, r²SCAN+rVV10 bound molecules more strongly by 0.42 eV on average (44%, in 38 cases), and atoms and radicals by 0.45 eV (12%, in 17). rev-vdW-DF2 did so by 21% and 13%. In 70 random cases, two searches that were at least as thorough as this one differed by over 0.05 eV in five (by up to 1.2 eV, or about 50%), and in a sixth only one of them found a minimum with the molecule whole. So a lower structure is missed in a few per cent or more. In 25 cases, 1.3 to 2 times the area moved the energy by 0.02 eV on average (1%), and 0.19 at most. On ten metallic faces two more held layers moved CO's and O's energies by 0.06 eV on average (2%), and by 0.13 at most.", "notes": ["A ligand has slipped or loosened, so that 5 of the molecule's 10 Ru–C bonds are still near a normal length."], "doubts": ["Some of these results are doubtful; see the notes after them."], "adsorption_energy_eV": {"r²SCAN+rVV10": -1.47, "rev-vdW-DF2": -1.22, "vdW-DF2": null}, "why_null": {"vdW-DF2": "It didn't keep this form in that functional. It is split into C6H8Ru (bonded to the surface's O and Ru) and C6H6 (with no bond to the surface). Within the adsorbate 6 Ru–C bonds opened."}, "agreement": "The 2 functionals agree on the sign. They span 0.25 eV, or 17% of r²SCAN+rVV10's value.", "lower_product_from_another_start": {"about": "So in r²SCAN+rVV10 the whole adsorbate is at best metastable. The barrier to this wasn't calculated and may be high, and other products may lie lower.", "binding": "It is split into C6H8Ru (bonded to the surface's O and Ru) and C6H6 (with no bond to the surface). Within the adsorbate 6 Ru–C bonds opened.", "energy_from_the_same_zero_eV": {"r²SCAN+rVV10": -2.25, "rev-vdW-DF2": -1.93, "vdW-DF2": -2.18}}, "in_r²SCAN+rVV10": {"geometry": {"about": "A bond here is a distance within 0.4 Å of the sum of two covalent radii, or 0.3 Å with H.", "binding": "Its Ru is bonded to 1 O and 3 Ru of the surface; 1 of its H is bonded to 1 Ru of the surface. Within the adsorbate 5 Ru–C bonds opened and 1 Ru–H bond formed.", "bonds_to_the_surface": {"adsorbate Ru (which had bonds to 10 C) to surface Ru (which had 1 O among its neighbours)": {"ang": [2.56, 2.94], "bond_index_ICOBI": [0.4, 0.25]}, "adsorbate Ru (which had bonds to 10 C) to surface Ru": {"ang": [2.88], "bond_index_ICOBI": [0.27]}, "adsorbate H (which had bonds to 1 C) to surface Ru": {"ang": [2.03], "bond_index_ICOBI": [0.09]}, "adsorbate Ru (which had bonds to 10 C) to surface O (which had bonds to 3 Ru)": {"ang": [2.38], "bond_index_ICOBI": [0.17]}}, "height_of_its_lowest_Ru_over_the_outermost_O_ang": 1.12, "its_most_changed_bonds_free_and_adsorbed_ang": {"Ru–C": [[2.211, 4.979], [2.214, 4.503], [2.242, 4.448], [2.213, 3.271]], "C–H": [[1.082, 1.176], [1.081, 1.084], [1.093, 1.09], [1.083, 1.085]], "C–C": [[1.419, 1.388], [1.418, 1.387], [1.42, 1.392], [1.419, 1.399]]}, "largest_move_in_the_slab_but_for_H_ang": {"O": 0.11}, "shortest_distance_to_its_periodic_images_ang": 4.11}, "parts_of_the_energy_eV": {"straining_the_slab": 0.14, "straining_the_adsorbate": 2.73, "between_its_periodic_images_without_the_slab": -0.03, "joining_the_two_in_those_shapes": -4.31}, "rVV10's_term_within_the_whole_eV": -0.98, "bader_charges_e": {"net_on_the_adsorbate's_atoms": 0.41, "at_its_closest_bonds_before_and_after": {"surface Ru (which had 1 O among its neighbours)": [0.24, 0.19], "adsorbate H (which had bonds to 1 C)": [0.03, -0.03], "surface Ru": [-0.01, -0.05], "adsorbate Ru (which had bonds to 10 C)": [0.68, 0.61]}}, "dipole_of_the_free_adsorbate_debye": 1.5, "work_function_clean_and_covered_eV": [5.29, 4.02], "d_band_centre_of_the_clean_site_from_the_fermi_level_eV": {"Ru": -1.81}, "other_relaxed_structures": [{"binding": "1 of its H is bonded to 1 Ru of the surface; 1 of its C is bonded to 1 Ru of the surface.", "closest_bonds": ["adsorbate H (which had bonds to 1 C) to surface Ru, 1.91 Å", "adsorbate C (which had bonds to 2 C, 1 H and 1 Ru) to surface Ru, 2.40 Å"], "energy_from_the_same_zero_eV": -1.41}, {"binding": "1 of its H is bonded to 1 Ru of the surface.", "closest_bonds": ["adsorbate H (which had bonds to 1 C) to surface Ru, 2.03 Å"], "energy_from_the_same_zero_eV": -1.27}], "structure": {"about": "In Å, from the slab's nearest atom, with z along the outward normal.", "cell_ang": [[10.788, 0.0, 0.0], [-5.394, 9.343, 0.0], [0.0, 0.0, 28.0]], "adsorbate": ["Ru -1.13 1.23 2.36", "C 1.78 0.59 3.53", "C 0.64 -0.12 3.12", "C 0.35 -1.37 3.68", "C 1.15 -1.87 4.70", "C 2.26 -1.14 5.14", "C 2.57 0.08 4.55", "H 2.03 1.52 3.04", "H 0.28 -0.01 2.01", "H -0.48 -1.94 3.30", "H 0.93 -2.83 5.14", "H 2.89 -1.53 5.93", "H 3.44 0.64 4.87", "C -1.06 1.30 5.39", "C -2.09 0.21 5.07", "C -2.59 0.34 3.64", "C -3.02 1.65 3.22", "C -2.11 2.70 3.54", "C -0.94 2.28 4.24", "H -1.33 1.85 6.30", "H -0.08 0.86 5.58", "H -1.66 -0.78 5.22", "H -2.95 0.27 5.74", "H -3.14 -0.50 3.25", "H -3.91 1.84 2.64", "H -2.24 3.69 3.13", "H -0.12 2.98 4.29"], "nearest_atoms_of_the_slab": ["Ru 0.00 0.00 0.00", "O -2.68 -1.66 1.23", "O 0.06 2.99 1.28", "O -5.38 3.08 1.23", "Ru -1.40 2.28 0.04", "Ru -3.96 2.27 0.06", "Ru -2.65 0.05 0.14", "O 2.74 -1.60 1.20", "Ru 1.47 2.25 0.06", "Ru 2.73 0.05 0.08", "Ru 1.30 -2.41 0.08", "Ru -2.66 4.64 -0.02", "Ru -1.24 -2.43 0.08", "Ru -5.36 -0.04 -0.01", "Ru 3.99 2.25 0.08", "Ru -4.10 -2.43 0.09"]}}, "as_the_other_functionals_relaxed_it": {"rev-vdW-DF2": {"lattice_longer_by_percent": 0.5, "bond_from_its_Ru_to_Ru_ang": 2.58}}, "orbital_levels_from_the_vacuum_eV": {"about": "An empty level within 1.2 eV of the vacuum is left out.", "r²SCAN+rVV10": {"free_adsorbate": {"highest_filled": -4.54}}}, "notes_on_the_results": {"doubts": ["It counts as whole, but has 5 Ru–C bonds stretched by over 18%, and so has gone part of the way to a reaction."]}, "runs_below": "They are those on the slab with its adsorbate, and any that ran out of memory. The references' had like inputs, and are left out with their warnings. The first steps were stopped after six on purpose, which the DFT code can call a failure.", "run_times": ["relaxations with a learned potential, and not DFT (95 atoms): 45 s on one shared H100.", "search for poses with the learned potential PET-MAD-S 1.6.0 and D3, 2 runs (95 atoms): 1,238 to 1,240 s each on 16 vCPUs (AMD EPYC).", "r²SCAN+rVV10 first steps from several poses in the DFT code, 4 runs (95 atoms): 537 to 1,414 s each on 8 vCPUs (AMD EPYC, Intel Xeon).", "r²SCAN+rVV10 relaxation, 5 runs (95 atoms): 1,019 to 1,774 s each on 8 vCPUs (AMD EPYC, Intel Xeon).", "r²SCAN+rVV10 single point (95 atoms): 2,643 s on 16 vCPUs (Intel Xeon).", "r²SCAN+rVV10 single point, 4 runs (95 atoms): 420 to 1,191 s each on 8 vCPUs (AMD EPYC, Intel Xeon).", "rev-vdW-DF2 relaxation, 2 runs (95 atoms): 700 to 748 s each on 8 vCPUs (AMD EPYC).", "rev-vdW-DF2 single point, 2 runs (95 atoms): 127 to 200 s each on 8 vCPUs (AMD EPYC, Intel Xeon).", "vdW-DF2 relaxation, 2 runs (95 atoms): 1,495 to 5,561 s each on 8 vCPUs (Intel Xeon).", "vdW-DF2 single point, 2 runs (95 atoms): 95 to 220 s each on 8 vCPUs (AMD EPYC, Intel Xeon)."]}